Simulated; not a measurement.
{"title": "Selective deposition: Si(NCO)₄ [tetrakis(isocyanato)silane] on a layer of the inhibitor aniline on bare Cu(111)", "layer": {"each_molecule_binds_by": "aniline → C₆H₆N* + ½ H₂", "molecules_in_the_full_cell": 8, "molecules_per_nm2": 5.4, "note": "The layer is taken as given here, whether or not it would form and last at a process's temperature."}, "notation": "A star marks what is bound to the surface, and an inhibitor's group is written as its formula in square brackets.", "series": [{"series": "Selective deposition: Si(NCO)₄ [tetrakis(isocyanato)silane] on a layer of aniline on each surface", "what_changes": "the surface"}, {"series": "Selective deposition: each precursor on a layer of aniline on bare Cu(111)", "what_changes": "the precursor"}, {"series": "Selective deposition: Si(NCO)₄ [tetrakis(isocyanato)silane] on a layer of each inhibitor on bare Cu(111)", "what_changes": "the inhibitor"}], "method": {"slab": "The slab was cut from the bulk crystal, with 4 atomic layers. The lowest 2 are held at the bulk's places. Its pattern was then repeated in a wider cell. Learned potentials proposed the layer's packing. For this record DFT relaxed all but the 54 held atoms of the slab's 212 (Cu₁₀₈C₄₈H₄₈N₈), in a periodic cell of 13.08 by 13.08 Å at 120° (1.48 nm²) that is 32.5 Å high. Those atoms and that height are the full layer's.", "dft": "Plane-wave PAW DFT, with a cutoff of 540 eV (around which the plane waves fade out), a 2×2 mesh of k-points shifted from Γ by 0.5 and 0.5 of a step, Gaussian smearing of 0.2 eV and a dipole correction. Each gas is one molecule in a box, at the same cutoff. Structures were converged on r²SCAN+rVV10's own forces, to 0.05 eV/Å, or at worst 0.1, unless a doubt says otherwise, by our optimiser, in which a learned potential only chooses the next point. Each energy is then a single point with a search for lower electronic states, magnetic ones included. The values in optB88-vdW and rev-vdW-DF2 are such single points on r²SCAN+rVV10's structures, and not those methods' own minima or saddles.", "search": "The structures were proposed by the potential PET-MAD (PET-MAD-S 1.6, learned from r²SCAN without spin), with D3(BJ) added. For binding, the whole precursor was dropped on the layer from up to 24 starts, and the lowest were briefly annealed with the layer. A reaction's own start counts as bound too, unless the potential's way in to it has a hump that would hinder it. A lower start behind such a hump is noted, or listed as a reaction if it binds by over 1.8 eV. Each search's energies count from the lowest, in DFT, of a few forms of the layer alone, among them any lower one that it had itself made. These reactions were searched, unless a note says otherwise: the sort that is fastest on the clean face and up to two others, at the roomiest places that the layer leaves, and the likeliest of a few sorts of attack on the inhibitor. For each, the precursor was lowered into the layer from up to 24 starts, held with its bonds half made, and annealed. The lowest structures were climbed to saddles, or scanned along those bonds. Where the top was low, the precursor was also drawn back out by stages, to look for a higher point on its way in. DFT then converged the best path's top and its products, but didn't follow the path between them. A saddle has a negative curvature in DFT along the reacting bonds, and may have soft unstable motions besides. Where none was reached, the top is a structure that springs held, without the springs' energy, which can lie above or below the true saddle. Where the way in has a top too, the values are for the one whose free energy at 500 K is estimated to be higher, and each rate takes whichever is higher by its own method and temperature. One search or more was repeated with springs that keep the face's reacting atoms or the attacked inhibitor in place, as its first path had strayed. That can also bar a real path, such as one that pulls an atom out of the face. Where DFT's top came out low enough for the way in to matter, that way was searched again, and its hump is given if DFT has it over 0.1 eV above the top. A second learned potential also annealed some of the best structures, and its structure is used where DFT found that clearly lower. A lower pose or path, or another reaction altogether, may exist.", "states": "All of these are r²SCAN+rVV10's, unless a key names another method. An atom's number is its place in the cell, and a bonded neighbour is any atom within about 1.3 times the sum of the covalent radii, which at a saddle can be a mere contact. Energies count from the surface before the step, with any arriving gas far away. Atoms' moments are Hirshfeld's. The dipole is the whole cell's, and is positive where its positive end is on top. The room above a site is the mean distance to the inhibitors' nearest heavy atom from points 1.5, 3 and 4.5 Å above it, each counted up to 6 Å. Positions are those of the precursor and the atoms that hold it, with the vacuum along +z.", "rates": "Rates are by transition-state theory, from each named method's energies on r²SCAN+rVV10's structures, with a value for each temperature. The spread is the range of the methods' logarithms. rev-vdW-DF2 and optB88-vdW are close kin, so their agreement shows little. Gases are ideal, with their translation, rigid rotation, symmetry number and spin. Estimated vibrations come from a rule of ours, which turns a gas's rigid motions into soft vibrations and is fitted to calculated ones, so their prefactors are only typical ones. On 919 calculated states, most of them outside that fit, it misses the free energy's thermal part by 12% on average (about 13-fold in a rate at 280 °C), and by far more with bulky ligands, so it's shifted to match a like calculated state where there is one. For a bulky precursor that is bonded or reacting on an insulator's layer, that shift instead comes from fits of ours to how tightly its structure is held, made on about 4,000 calculated states. With each face left out in turn, they miss those states' thermal part by 5% on average (about threefold in a rate at 250 °C). They're less sure in the most crowded states, and at a top that is no saddle. On a conductor's layer the same fits are used, and are less sure, since they were made on insulators. They're corrected there by half of their mean miss on the clean face, for that precursor or else for others. Every site is taken to cover 0.2 nm², to match the calculated one, to ignore its neighbours and to trap each molecule that strikes it while it's empty. Desorption follows from that by detailed balance. “At once” marks a constant over kT/h, about 10¹³ s⁻¹, where this theory fails and no spread is given. A reaction's rate is how fast an unreacted site is converted for good, if that were its only reaction. A product can fall back until its by-product leaves, or until a further step uses it up, which is assumed to take a second. Only the time that a site spends unreacted is counted, so a rate can exceed that step's. The rate includes the wait for a molecule, so it can't exceed the collisions, and methods that all reach that limit may still differ on the barrier. Tunnelling, other conformers and a weakly bound molecule's free gliding are left out, so the spread isn't the whole error. These are single steps on an ideal face, and not rates of growth."}, "known_errors": ["This method's transition states missed our check against measurements: r²SCAN+rVV10 put 18 of 19, mostly of small molecules on silicon and metals, lower against the gas than experiments do, and was off by 0.38 eV on average (76% of their mean size, or 3.7 decades in a rate at 250 °C), and rev-vdW-DF2 by 0.30 eV (59%). A second check judged r²SCAN+rVV10's mean errors by pass marks that we fixed beforehand. Its measurements are mostly of small molecules, and its desorptions mostly of weakly bound ones, near 200 K. The 55 free-energy barriers to desorption from metals were 22% off, mostly too high, which passes, but is no better than guessing one value for all (rev-vdW-DF2 was 30% off, mostly too low, and misses). Without Au and Ag r²SCAN+rVV10's error is 32%, which would miss. The 31 on bare oxides and graphite were 18% off, which passes (rev-vdW-DF2 was 29% off, and misses). The 20 prefactors of desorption were 1.5 decades off, mostly too high, which only just passes, but is no better than guessing one value for all. The 16 free-energy barriers to a first reaction on metals were 26% off, mostly too low, which misses (rev-vdW-DF2 was 26% off, mostly too low, and misses). The 14 free-energy barriers to a layer's decomposition on metals were 51% off, mostly too high, which misses, and is no better than guessing one value for all (rev-vdW-DF2 was 50% off, and misses). The worst was four times too high, in a perfect layer that left its fragments no free site, and 3 more layers gave no value. The 10 chances that a precursor reacts at a collision were 4.2 decades off, too high in 8, which misses, and is no better than guessing one value for all (rev-vdW-DF2 was 4.0 decades off, too high in 8, and misses). About half of those references are our estimates from the dose that saturates a face, whereas the calculation is for its best site. The 12 chances that H₂ or CH₄ reacts at a collision with a metal were 1.6 decades off, too high in 12, which passes (rev-vdW-DF2 was 1.0 decades off, too high in 10, and passes). The 43 full layers' densities were 27% off, which misses. On metals the outcome was right for 42 of 43 molecules that react on heating, and 18 of 27 that leave whole, which misses. Another 5 of its slowest cases hadn't ended. No rate was checked for a precursor of Mo, Ru or Hf, on a native oxide, or for any precursor on a layer.", "The layer is one packing in a small periodic cell, on an ideal slab, and a missing molecule repeats in every cell. A real layer has a range of gaps, and boundaries and dirt, and can spread aside to make room. A co-reactant can also change it, as by hydrolysing a silane's remaining ligands. So these numbers don't say whether a real film grows. No barrier in a layer has been checked against a measurement.", "Forty cases on layers were searched again, from another seed and with twice the effort. In r²SCAN+rVV10, 76 bound states moved by 0.06 eV on average (5% of the binding), and three were lower by 0.2 to 0.9 eV. 126 reactions' tops moved by 0.15 eV (13% of their mean distance from the gas's level): 12 were lower by 0.2 to 1.3 eV, and 14 higher by 0.2 to 1.0. So the fastest rate at 250 °C moved over a hundredfold on 17 of 75 faces. Both searches share their potentials and their rules for sites, and can miss the same path.", "Outside the rates, energies are electronic ones, extrapolated to no smearing, with no zero-point, thermal or entropy terms and no spin–orbit coupling. They hold for this slab and coverage, and the slab's size wasn't varied for this case.", "These are calculated steps on ideal slabs, and no forecast of whether or where a film grows, even where the methods agree. A rule that we built on such steps called 22 of 50 published cases of selective deposition rightly (44%), where always saying “no selectivity” gets 25."], "on_the_full_layer": {"the_layer_alone": {"room_above_the_roomiest_site_Å": 1.9, "work_function_eV": 3.88, "dipole_e_Å": 0.87}, "binding": {"value": {"quantity": "adsorption energy of the whole precursor, which is negative where it binds", "eV": {"r²SCAN+rVV10": -0.45, "optB88-vdW": -0.57, "rev-vdW-DF2": -0.38}, "agreement": "The slab's 3 methods with dispersion agree on the sign, and span 0.19 eV, or 42% of r²SCAN+rVV10's value."}, "held_by": "no bond or hydrogen bond, going by distances", "shortest_distances_Å": {"its Si to an inhibitor's H": 2.93}, "height_of_its_Si_above_the_undisturbed_layer's_highest_heavy_atom_Å": 3.7, "bader_charge_of_the_bound_molecule_e": -0.02}, "reactions": [{"sort": "scission of its Si–NCO bond", "equation": "Si(NCO)₄ → Si(NCO)₃* + NCO*"}, {"sort": "an attack at the N that anchors the inhibitor, with a ligand going to the face's Cu", "equation": "[C₆H₆N]* + Si(NCO)₄ → NCO* + [C₆H₆N]Si(NCO)₃"}], "rates": {"celsius": [150, 250, 350], "gas_pressure_Pa": 10, "log10_collisions_with_a_site_per_second": [4.3, 4.2, 4.2], "the_whole_molecule": {"vibrations": "estimated", "entropy_of_adsorption_J_per_mol_K_at_250_C_and_1_bar": -187, "desorption": {"log10_rate_constant_per_second": {"r²SCAN+rVV10": ["at once", "at once", "at once"], "rev-vdW-DF2": ["at once", "at once", "at once"], "optB88-vdW": [12.3, "at once", "at once"]}}, "log10_share_of_sites_taken_if_it_did_not_react": {"r²SCAN+rVV10": [-9.5, -10.3, -10.9], "rev-vdW-DF2": [-10.3, -11.0, -11.4], "optB88-vdW": [-8.0, -9.1, -9.9], "spread": [2.3, 1.9, 1.5]}}, "reactions": [{"equation": "Si(NCO)₄ → Si(NCO)₃* + NCO*"}, {"equation": "[C₆H₆N]* + Si(NCO)₄ → NCO* + [C₆H₆N]Si(NCO)₃, where the inhibitor's group is in square brackets", "vibrations": "estimated", "over_its_transition_state_from_the_bound_molecule": {"log10_prefactor_per_second_at_250_C": 10.9, "arrhenius_activation_energy_eV_at_250_C": {"r²SCAN+rVV10": 2.14, "rev-vdW-DF2": 1.91, "optB88-vdW": 1.78}, "log10_rate_constant_per_second": {"r²SCAN+rVV10": [-14.6, -9.7, -6.4], "rev-vdW-DF2": [-11.8, -7.5, -4.5], "optB88-vdW": [-10.3, -6.2, -3.5], "spread": [4.3, 3.5, 2.9]}}, "log10_reverse_rate_constant_per_second": {"r²SCAN+rVV10": [0.8, 2.8, 4.2], "rev-vdW-DF2": [1.3, 3.2, 4.6], "optB88-vdW": [0.5, 2.6, 4.1], "spread": [0.8, 0.6, 0.5]}, "log10_chance_that_a_colliding_molecule_reacts_before_it_leaves": {"r²SCAN+rVV10": [-28.4, -24.3, -21.5], "rev-vdW-DF2": [-26.4, -22.7, -20.1], "optB88-vdW": [-22.5, -19.6, -17.5], "spread": [5.9, 4.7, 4.0]}, "log10_rate_per_site_per_second_if_it_were_the_only_reaction": {"r²SCAN+rVV10": [-24.1, -20.1, -17.3], "rev-vdW-DF2": [-22.1, -18.5, -16.0], "optB88-vdW": [-18.3, -15.4, -13.3], "spread": [5.8, 4.7, 4.0]}}]}}, "on_the_layer_with_one_molecule_missing": {"the_layer_alone": {"room_above_the_roomiest_site_Å": 2.7, "work_function_eV": 3.91, "dipole_e_Å": 0.85}, "binding": {"value": {"quantity": "adsorption energy of the whole precursor, which is negative where it binds", "eV": {"r²SCAN+rVV10": -0.47, "optB88-vdW": -0.61, "rev-vdW-DF2": -0.41}, "agreement": "The slab's 3 methods with dispersion agree on the sign, and span 0.20 eV, or 43% of r²SCAN+rVV10's value."}, "held_by": "no bond or hydrogen bond, going by distances", "shortest_distances_Å": {"its C to an inhibitor's H": 2.69}, "height_of_its_Si_above_the_undisturbed_layer's_highest_heavy_atom_Å": 3.5, "bader_charge_of_the_bound_molecule_e": -0.02}, "reactions": [{"sort": "scission of its Si–NCO bond", "equation": "Si(NCO)₄ → Si(NCO)₃* + NCO*", "outcome": "DFT converged a saddle.", "doubts": ["Its way in between the inhibitors wasn't followed all the way from the gas, and may have a higher point.", "Some of these results are doubtful; see the notes after them."], "values": [{"quantity": "energy of the saddle, from the layer and the gas apart", "eV": {"r²SCAN+rVV10": 2.31, "optB88-vdW": 2.01, "rev-vdW-DF2": 2.39}, "agreement": "The slab's 3 methods with dispersion agree on the sign, and span 0.38 eV, or 16% of r²SCAN+rVV10's value."}, {"quantity": "barrier, from the bound precursor to the saddle", "eV": {"r²SCAN+rVV10": 2.78, "optB88-vdW": 2.62, "rev-vdW-DF2": 2.8}, "agreement": "The slab's 3 methods with dispersion span 0.18 eV, or 6% of r²SCAN+rVV10's value."}, {"quantity": "that top less the same reaction's on the clean face, each from its own reactants apart, in its own cell and at its own best site, which needn't be the same one", "eV": {"r²SCAN+rVV10": 2.03, "optB88-vdW": 1.54, "rev-vdW-DF2": 1.8}, "agreement": "The slab's 3 methods with dispersion agree on the sign, and span 0.49 eV, or 24% of r²SCAN+rVV10's value."}, {"quantity": "reaction energy with all the products on the surface, from the layer and the gas apart", "eV": {"r²SCAN+rVV10": 1.65, "optB88-vdW": 1.35, "rev-vdW-DF2": 1.73}, "agreement": "The slab's 3 methods with dispersion agree on the sign, and span 0.38 eV, or 23% of r²SCAN+rVV10's value."}], "states": [{"state": "the reaction's top", "energy_eV": 2.31, "lengths_Å": {"Si200–N203": 2.49, "N203–Cu82": 2.0}, "height_of_its_Si_above_the_undisturbed_layer's_highest_heavy_atom_Å": 0.4, "bonded_neighbours_Å": {"Cu82": "N203 2.00, C128 2.04, C127 2.17, Cu94 2.34, Cu89 2.65", "Si200": "N209 1.71, N212 1.74, N206 1.76, C126 1.98", "N203": "C202 1.20, Cu82 2.00"}, "bader_charges_e": {"Cu82": 0.44, "Si200": 3.09, "N203": -1.44}, "work_function_eV": 4.49, "dipole_e_Å": 0.37}, {"state": "the products on the surface", "energy_eV": 1.65, "lengths_Å": {"Si200–N203": 4.69, "N203–Cu82": 1.91}, "height_of_its_Si_above_the_undisturbed_layer's_highest_heavy_atom_Å": 1.0, "bonded_neighbours_Å": {"Cu82": "N203 1.91, C128 1.98, C127 2.14, Cu94 2.40", "Si200": "N206 1.69, N212 1.70, N209 1.71, C126 1.88", "N203": "C202 1.21, Cu82 1.91, Cu83 2.15"}, "bader_charges_e": {"Cu82": 0.58, "Si200": 3.19, "N203": -1.44}, "work_function_eV": 3.93, "dipole_e_Å": 0.84}], "notes_on_the_results": {"doubts": ["Its saddle wasn't followed down to the reactants and the products.", "The search drew one of the face's own Cu atoms 2.1 Å up, and the energies include that. No barrier to that was calculated.", "The search drew one of the face's own Cu atoms 2.3 Å up in the products, and the energies include that. No barrier to that was calculated."]}}, {"sort": "an attack at the N that anchors the inhibitor, with a ligand going to the face's Cu", "equation": "[C₆H₆N]* + Si(NCO)₄ → NCO* + [C₆H₆N]Si(NCO)₃", "outcome": "DFT converged a saddle. On the way in between the inhibitors, the potential found no hump that lay above both its own top of the reaction and a level 1.1 eV under the gas.", "doubts": ["Some of these results are doubtful; see the notes after them."], "values": [{"quantity": "energy of the saddle, from the layer and the gas apart", "eV": {"r²SCAN+rVV10": 0.96, "optB88-vdW": 0.5, "rev-vdW-DF2": 0.82}, "agreement": "The slab's 3 methods with dispersion agree on the sign, and span 0.46 eV, or 48% of r²SCAN+rVV10's value."}, {"quantity": "barrier, from the bound precursor to the saddle", "eV": {"r²SCAN+rVV10": 1.43, "optB88-vdW": 1.11, "rev-vdW-DF2": 1.23}, "agreement": "The slab's 3 methods with dispersion span 0.32 eV, or 22% of r²SCAN+rVV10's value."}, {"quantity": "reaction energy with all the products on the surface, from the layer and the gas apart", "eV": {"r²SCAN+rVV10": -0.84, "optB88-vdW": -0.84, "rev-vdW-DF2": -0.68}, "agreement": "The slab's 3 methods with dispersion agree on the sign, and span 0.16 eV, or 19% of r²SCAN+rVV10's value."}, {"quantity": "reaction energy with its last product in the gas, from the layer and the gas apart", "eV": {"r²SCAN+rVV10": -0.18, "optB88-vdW": -0.05, "rev-vdW-DF2": -0.16}, "agreement": "The slab's 3 methods with dispersion agree on the sign, and span 0.13 eV, or 72% of r²SCAN+rVV10's value."}], "states": [{"state": "the reaction's top", "energy_eV": 0.96, "lengths_Å": {"Si200–N109": 2.66, "Si200–N203": 1.7, "N203–Cu103": 5.23}, "height_of_its_Si_above_the_undisturbed_layer's_highest_heavy_atom_Å": 1.2, "bonded_neighbours_Å": {"Cu103": "9 Cu at 2.46 to 2.53", "N109": "H116 1.02, C110 1.34", "Si200": "N209 1.69, N203 1.70, N206 1.70, N212 1.73", "N203": "C202 1.20, Si200 1.70"}, "bader_charges_e": {"Cu103": -0.03, "N109": -1.1, "Si200": 3.29, "N203": -1.77}, "moments_muB": {"cell": -0.77, "Cu103": 0.0, "N109": -0.34, "Si200": -0.01, "N203": 0.0}, "work_function_eV": 4.45, "dipole_e_Å": 0.42}, {"state": "the products on the surface", "energy_eV": -0.84, "lengths_Å": {"Si200–N109": 1.69, "Si200–N203": 6.77, "N203–Cu103": 2.07}, "height_of_its_Si_above_the_undisturbed_layer's_highest_heavy_atom_Å": 2.6, "bonded_neighbours_Å": {"Cu103": "N203 2.07, 9 Cu at 2.45 to 2.57", "N109": "H116 1.01, C110 1.40, Si200 1.69", "Si200": "N212 1.69, N209 1.69, N109 1.69, N206 1.70", "N203": "C202 1.21, Cu83 2.07, Cu103 2.07, Cu86 2.09"}, "bader_charges_e": {"Cu103": 0.17, "N109": -1.62, "Si200": 3.29, "N203": -1.48}, "work_function_eV": 4.22, "dipole_e_Å": 0.6}, {"state": "the surface without what leaves", "energy_eV": -0.18, "lengths_Å": {"N203–Cu103": 2.07}, "bonded_neighbours_Å": {"Cu103": "N203 2.07, 9 Cu at 2.45 to 2.57", "N203": "C202 1.21, Cu103 2.07, Cu83 2.08, Cu86 2.08"}, "bader_charges_e": {"Cu103": 0.17, "N203": -1.48}, "work_function_eV": 3.94, "dipole_e_Å": 0.83}], "positions_Å": {"the reaction's top": "Cu103 11.65 0.01 12.12; N109 14.95 -1.16 18.81; C110 15.24 -2.10 19.71; H116 15.74 -0.51 18.73; Si200 12.83 0.46 18.81; O201 14.23 -1.04 15.51; C202 13.69 -0.44 16.36; N203 13.07 0.23 17.14; O204 16.01 1.40 20.93; C205 15.02 1.33 20.32; N206 14.00 1.34 19.68; O207 11.43 -2.31 21.34; C208 11.81 -1.58 20.52; N209 12.16 -0.85 19.63; O210 10.39 3.30 19.96; C211 10.97 2.46 19.40; N212 11.53 1.60 18.77"}, "notes_on_the_results": {"doubts": ["Its saddle wasn't followed down to the reactants and the products.", "The single point of the reaction's top lies 0.13 eV below the run that made its structure, so the two are probably in different electronic states."]}}], "rates": {"celsius": [150, 250, 350], "gas_pressure_Pa": 10, "log10_collisions_with_a_site_per_second": [4.3, 4.2, 4.2], "the_whole_molecule": {"vibrations": "estimated", "entropy_of_adsorption_J_per_mol_K_at_250_C_and_1_bar": -187, "desorption": {"log10_rate_constant_per_second": {"r²SCAN+rVV10": ["at once", "at once", "at once"], "rev-vdW-DF2": ["at once", "at once", "at once"], "optB88-vdW": [11.8, 13.0, "at once"]}}, "log10_share_of_sites_taken_if_it_did_not_react": {"r²SCAN+rVV10": [-9.2, -10.1, -10.7], "rev-vdW-DF2": [-10.0, -10.7, -11.2], "optB88-vdW": [-7.6, -8.8, -9.6], "spread": [2.4, 1.9, 1.6]}}, "reactions": [{"equation": "Si(NCO)₄ → Si(NCO)₃* + NCO*", "note": "By r²SCAN+rVV10 at 150 °C its product mostly falls back, so its rate rests on the assumed further step, and would be higher if that is quicker, as when its parts move apart on the metal or one of them desorbs.", "vibrations": "estimated", "over_its_transition_state_from_the_bound_molecule": {"log10_prefactor_per_second_at_250_C": 9.1, "log10_rate_constant_per_second": {"r²SCAN+rVV10": [-23.4, -17.2, -12.9], "rev-vdW-DF2": [-23.6, -17.3, -13.1], "optB88-vdW": [-21.4, -15.6, -11.6], "spread": [2.2, 1.7, 1.5]}}, "log10_rate_per_site_per_second_if_it_were_the_only_reaction": {"r²SCAN+rVV10": [-35.2, -31.4, -28.7], "rev-vdW-DF2": [-36.2, -32.1, -29.4], "optB88-vdW": [-31.6, -28.5, -26.3], "spread": [4.6, 3.6, 3.1]}}, {"equation": "[C₆H₆N]* + Si(NCO)₄ → NCO* + [C₆H₆N]Si(NCO)₃, where the inhibitor's group is in square brackets", "vibrations": "estimated", "over_its_transition_state_from_the_bound_molecule": {"log10_prefactor_per_second_at_250_C": 11.1, "arrhenius_activation_energy_eV_at_250_C": {"r²SCAN+rVV10": 1.38, "rev-vdW-DF2": 1.17, "optB88-vdW": 1.06}, "log10_rate_constant_per_second": {"r²SCAN+rVV10": [-5.4, -2.2, -0.1], "rev-vdW-DF2": [-2.9, -0.3, 1.6], "optB88-vdW": [-1.6, 0.8, 2.5], "spread": [3.8, 3.0, 2.6]}}, "log10_reverse_rate_constant_per_second": {"r²SCAN+rVV10": [-9.4, -5.4, -2.6], "rev-vdW-DF2": [-5.9, -2.5, -0.2], "optB88-vdW": [-4.1, -1.1, 1.0], "spread": [5.3, 4.3, 3.6]}, "desorption_of_its_by_product": {"log10_rate_constant_per_second": {"r²SCAN+rVV10": [11.8, "at once", "at once"], "rev-vdW-DF2": ["at once", "at once", "at once"], "optB88-vdW": [10.2, 11.9, 13.0]}}, "log10_chance_that_a_colliding_molecule_reacts_before_it_leaves": {"r²SCAN+rVV10": [-18.8, -16.5, -14.9], "rev-vdW-DF2": [-17.2, -15.2, -13.8], "optB88-vdW": [-13.4, -12.1, -11.3], "spread": [5.4, 4.4, 3.6]}, "log10_rate_per_site_per_second_if_it_were_the_only_reaction": {"r²SCAN+rVV10": [-14.6, -12.3, -10.8], "rev-vdW-DF2": [-12.9, -11.0, -9.6], "optB88-vdW": [-9.1, -7.9, -7.1], "spread": [5.5, 4.4, 3.7]}}]}}, "run_times": ["annealing of the layer with the learned potential PET-MAD and D3(BJ), 2 runs (199 to 212 atoms): 478 to 1,169 s each on 16 vCPUs (AMD EPYC, Intel Xeon).", "search for the precursor's poses on the layer with the learned potential PET-MAD and D3(BJ), 2 runs (212 to 225 atoms): 1,343 to 1,360 s each on 16 vCPUs (AMD EPYC, Intel Xeon).", "search for the precursor's reaction in the layer with the learned potential PET-MAD and D3(BJ), 6 runs (212 to 225 atoms): 3,662 to 9,783 s each on 16 vCPUs (AMD EPYC, Intel Xeon).", "r²SCAN+rVV10 relaxation of a molecule in the DFT code, with the learned potential PET-MAD choosing the steps (13 atoms): 42 s on 8 vCPUs (AMD EPYC).", "r²SCAN+rVV10 single point of a molecule in the DFT code, with a search for lower electronic states (13 atoms): 39 s on 8 vCPUs (AMD EPYC).", "r²SCAN+rVV10 relaxation, with the learned potential PET-MAD choosing the steps, 15 runs (189 to 225 atoms): 140 to 1,302 s each on 16 vCPUs (AMD EPYC, Intel Xeon).", "anneals by molecular dynamics, and relaxations with a learned potential, and not DFT, 6 runs (212 to 225 atoms): 64 to 160 s each on one shared H100.", "r²SCAN+rVV10 single point, with a search for lower electronic states, 14 runs (189 to 225 atoms): 1,498 to 5,416 s each on 16 vCPUs (AMD EPYC, Intel Xeon).", "r²SCAN+rVV10 held relaxation, with the learned potential PET-MAD choosing the steps (225 atoms): 586 s on 16 vCPUs (Intel Xeon).", "r²SCAN+rVV10 search for a saddle in the DFT code, with the learned potential PET-MAD choosing the steps, 5 runs (212 to 225 atoms): 460 to 5,581 s each on 16 vCPUs (AMD EPYC, Intel Xeon).", "search for a free molecule's chelates with the learned potential PET-MAD and D3(BJ), 4 runs (23 atoms): 91 to 111 s each on 8 vCPUs (AMD EPYC).", "r²SCAN+rVV10 relaxation of a molecule in the DFT code, with the learned potential PET-MAD choosing the steps, 2 runs (23 atoms): 134 to 225 s each on 16 vCPUs (Intel Xeon).", "r²SCAN+rVV10 single point of a molecule in the DFT code, with a search for lower electronic states, 2 runs (23 atoms): 88 to 141 s each on 16 vCPUs (Intel Xeon).", "rev-vdW-DF2 single point, with a search for lower electronic states, 10 runs (189 to 225 atoms): 854 to 3,192 s each on 16 vCPUs (AMD EPYC, Intel Xeon).", "optB88-vdW single point, with a search for lower electronic states, 12 runs (189 to 225 atoms): 812 to 3,185 s each on 16 vCPUs (AMD EPYC, Intel Xeon).", "rev-vdW-DF2 single point of a molecule in the DFT code, with a search for lower electronic states (13 atoms): 60 s on 8 vCPUs (Intel Xeon).", "optB88-vdW single point of a molecule in the DFT code, with a search for lower electronic states (13 atoms): 60 s on 8 vCPUs (Intel Xeon).", "rev-vdW-DF2 single point, with a search for lower electronic states, 4 runs (202 to 225 atoms): 492 to 1,312 s each on 32 vCPUs (AMD EPYC, Intel Xeon).", "optB88-vdW single point, with a search for lower electronic states, 2 runs (212 to 225 atoms): 1,120 to 1,266 s each on 32 vCPUs (AMD EPYC, Intel Xeon).", "a run of the DFT code that needed more memory, 2 runs (202 to 212 atoms): 1,185 to 1,331 s each on 16 vCPUs (Intel Xeon).", "rev-vdW-DF2 single point of a molecule in the DFT code, with a search for lower electronic states, 2 runs (23 atoms): 25 to 46 s each on 16 vCPUs (AMD EPYC).", "optB88-vdW single point of a molecule in the DFT code, with a search for lower electronic states, 2 runs (23 atoms): 42 to 54 s each on 16 vCPUs (AMD EPYC).", "r²SCAN+rVV10 search for a saddle in the DFT code, with the learned potential PET-MAD choosing the steps (212 atoms): 6,352 s on 32 vCPUs (Intel Xeon).", "r²SCAN+rVV10 single point, with a search for lower electronic states (212 atoms): 908 s on 32 vCPUs (Intel Xeon).", "search for the precursor's way in between the inhibitors with the learned potential PET-MAD and D3(BJ), 2 runs (212 to 225 atoms): 1,119 to 1,464 s each on 16 vCPUs (Intel Xeon)."]}